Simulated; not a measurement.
{"formula": "Li2Cd3(SeO3)4", "space_group": "P-1", "property": "Bader charges", "method": {"name": "r²SCAN, with Bader's analysis of the density", "program": "our DFT code", "known_error": "In our tests on over 100 crystals, our DFT code's and VASP's mean charges of an element differed by 0.01 e in the median, and by about 0.3 e at most, in perchlorates, where our DFT code's match a calculation with all the electrons."}, "notes": ["Sites are numbered by element in the order of the structure's list, and are given only where an element's atoms differ by 0.05 e or more.", "A Bader charge is not an oxidation state: in a salt it's usually smaller, and in an alloy it also counts how the atoms share the space.", "Our own script averages the atoms' charges, and gives any maximum of the density on a bond between two like atoms of a non-metal or metalloid to those atoms.", "The remaining notes are on the crystal's structure and ground state.", "The gap in r²SCAN is typically 20 to 30% too narrow, by our tests."], "structure": {"cell": {"a": 7.682, "b": 8.596, "c": 10.838, "alpha": 103.74, "beta": 92.41, "gamma": 115.38}, "sites": [["Li", "2i", 0.1038, 0.4568, 0.0826], ["Li", "2i", 0.2051, 0.4534, 0.5657], ["Cd", "1a", 0, 0, 0], ["Cd", "1b", 0, 0, 0.5], ["Cd", "2i", 0.3169, 0.3854, 0.8377], ["Cd", "2i", 0.3474, 0.2836, 0.291], ["Se", "2i", 0.0688, 0.7322, 0.7067], ["Se", "2i", 0.1399, 0.8158, 0.2272], ["Se", "2i", 0.479, 0.7512, 0.4289], ["Se", "2i", 0.4867, 0.7876, 0.0181], ["O", "2i", 0.0015, 0.3639, 0.8996], ["O", "2i", 0.023, 0.5183, 0.6583], ["O", "2i", 0.0476, 0.182, 0.6946], ["O", "2i", 0.0677, 0.27, 0.1679], ["O", "2i", 0.0926, 0.2555, 0.4041], ["O", "2i", 0.1968, 0.9893, 0.1601], ["O", "2i", 0.2767, 0.1611, 0.9313], ["O", "2i", 0.3129, 0.0584, 0.5116], ["O", "2i", 0.3833, 0.6048, 0.0748], ["O", "2i", 0.4183, 0.6835, 0.5626], ["O", "2i", 0.4435, 0.6813, 0.8578], ["O", "2i", 0.4391, 0.4017, 0.6481]], "relaxed_in": "r²SCAN", "starting_structure": "a measured one from the Crystallography Open Database"}, "values": {"mean_charges_e": {"Li": 0.91, "Cd": 1.39, "Se": 2.05, "O": -1.18}, "charges_of_unlike_sites_e": {"O1": -1.24, "O2": -1.18, "O3": -1.15, "O4": -1.21, "O5": -1.2, "O6": -1.16, "O7": -1.15, "O8": -1.16, "O9": -1.19, "O10": -1.19, "O11": -1.15, "O12": -1.19}, "mean_basin_volumes_Å3": {"Li": 3.2, "Cd": 14.9, "Se": 17.2, "O": 15.6}}, "ground_state": {"method": "r²SCAN", "program": "our DFT code", "energy_above_hull_meV_per_atom": 1, "magnetic_order": "none"}, "run_times": {"this_property": ["Our DFT code, r²SCAN single point with Bader charges (42 atoms, 75 k-points): 44 s on 16 vCPUs (AMD EPYC)."]}}